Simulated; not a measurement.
{"material": "amorphous Sn₃₈Zn₃₂In₃₀ oxide", "family": "amorphous oxide semiconductors", "design": {"base": "In", "second": "Zn", "second_percent": 32, "third": "Sn", "third_percent": 38, "fourth": null, "fourth_percent": 0}, "nominal_atomic_percent": {"In": 11.86, "O": 60.47, "Sn": 15.02, "Zn": 12.65}, "method": "One cell of this glass, which learned potentials quenched from the melt and DFT then relaxed. One cell's values scatter about the glass's. Springs kept the hot anions from pairing. So fast a quench leaves more disorder than a real glass has, and the composition may really crystallise or unmix. VASP then calculated the cells in r²SCAN+rVV10 at one k-point, without spin. A cell counts as relaxed if no force is over 0.15 eV/Å. A learned potential proposes how the ions follow a strain or a field, and directions in which it slides are pinned. That can leave one cell's modulus a fifth too high. The moduli are Voigt's averages, an upper bound. Neighbours are counted within 1.32 times the cation's usual distance to its three nearest anions, and their means are over the cations. The mean bond length averages each kind of bond's median. The formation energy is from the elements' crystals and molecules, whose runs had their own cutoff and k-meshes, with no correction. The electrons' responses are plain r²SCAN's. ε∞ is from our DFT code, by perturbation theory on a 3×3×3 mesh, with the cells as VASP had relaxed them. The ions' part of κ is VASP's, with Born charges from a finite field at one k-point. The spectrum is VASP's, of independent electrons on a 3×3×3 mesh, with the empty bands raised by HSE06's shift. Tauc's line is fitted where α is 30,000 to 200,000 per cm, and no gap is given where it ends well below the cells' lowest transitions. The index is at 633 nm, from our DFT code's ε∞, with that spectrum's dispersion.", "check_against_measurements": {"summary": "Against measurements on dense films and bulk glasses of oxides and oxynitrides, this method's mean error, and its root-mean-square error in a change, were: density 1% low and 5% (45 cases); Young's modulus 18% low and 21% (29 cases); index 1% high and 3% (34 cases); dielectric constant κ 3% low and 37% (76 cases); Tauc gap 13% low and 23% (31 cases, and 1 with no value). Over amorphous materials of all sorts, they were 1% high and 2% for 50 bond lengths, and 1% high and 13% for 53 coordination numbers. No formation energy or thermal conductivity was compared. Those cases had ε∞ from VASP's finite field at one k-point, so the index and κ with our DFT code's ε∞ haven't been compared with measurements.", "properties": {"density": {"bar": "met", "least_change_taken_as_resolved": "12%"}, "Young's modulus": {"bar": "missed, with an error in a change of 21% (23% among films), against a bar of 11% and 64% for predicting no change", "least_change_taken_as_resolved": "26%"}, "refractive index": {"bar": "missed, with an error in a change of 4.1% among films, against a bar of 3.5% and 19% for predicting no change", "least_change_taken_as_resolved": "7%"}, "dielectric constant κ": {"bar": "missed, with an error in a change of 37% (45% among films), against a bar of 15% and 90% for predicting no change", "least_change_taken_as_resolved": "57%"}, "mean bond length": {"bar": "missed, with an error in a change of 2.7% among films, against a bar of 2% and 22% for predicting no change", "least_change_taken_as_resolved": "4%"}, "mean coordination number": {"bar": "missed, with an error in a change of 13% (15% among films), against a bar of 10% and 69% for predicting no change", "least_change_taken_as_resolved": "17%"}}}, "atoms_in_the_cell": {"In": 12, "O": 61, "Sn": 15, "Zn": 13}, "density_g_per_cm3": 6.365, "youngs_modulus_gpa": 107.306, "mean_coordination": 5.175, "mean_bond_length_angstrom": 2.065, "formation_energy_ev_per_atom": -1.723, "static_dielectric_constant": 16.343, "refractive_index": 2.145, "bulk_modulus_gpa": 110.459, "shear_modulus_gpa": 40.096, "electronic_dielectric_constant": 4.321, "hse06_gap_between_levels_at_gamma_ev": 2.343, "failures": [], "structure_from_the_learned_potential": {"cubic_cell_side_angstrom": 10.929, "positions_angstrom": {"In": [[6.008, 4.126, 7.131], [7.549, 1.703, 5.397], [8.607, 4.041, 9.214], [3.25, 9.34, 1.308], [8.58, 1.461, 0.276], [2.449, 3.453, 6.261], [1.613, 6.086, 9.01], [0.237, 4.189, 0.846], [4.26, 8.589, 8.074], [10.825, 5.371, 3.787], [4.744, 3.513, 3.818], [1.009, 2.628, 8.964]], "O": [[3.365, 7.258, 6.48], [3.109, 2.357, 4.457], [4.072, 10.714, 2.682], [4.947, 7.762, 4.076], [9.733, 10.21, 3.616], [6.775, 10.673, 3.832], [5.89, 7.857, 9.323], [4.64, 2.609, 1.712], [10.686, 8.419, 9.959], [6.314, 4.434, 9.2], [10.207, 3.111, 10.302], [9.972, 0.092, 10.399], [0.355, 5.981, 10.651], [2.002, 9.347, 4.207], [6.886, 5.62, 3.166], [5.864, 9.02, 6.776], [4.355, 4.332, 5.894], [8.65, 0.223, 6.336], [6.396, 6.132, 6.395], [6.566, 8.26, 1.695], [7.786, 2.082, 9.354], [4.739, 10.136, 0.104], [8.295, 5.69, 10.629], [4.182, 10.713, 5.35], [10.511, 2.427, 7.474], [6.386, 2.34, 3.826], [4.963, 2.027, 9.882], [0.796, 7.451, 7.575], [7.439, 3.128, 0.95], [1.666, 1.14, 2.412], [7.934, 3.461, 6.735], [10.118, 1.371, 1.72], [7.38, 10.783, 1.211], [0.553, 3.598, 2.865], [5.584, 5.399, 0.709], [2.437, 9.671, 7.286], [9.815, 5.18, 7.941], [0.851, 0.85, 4.999], [4.608, 10.751, 8.494], [2.345, 1.786, 7.507], [9.756, 5.465, 1.888], [9.422, 2.64, 4.663], [9.355, 5.709, 5.256], [1.142, 6.887, 3.161], [2.315, 4.46, 0.944], [5.813, 1.9, 6.87], [2.081, 10.328, 10.346], [1.802, 1.867, 10.771], [9.546, 8.157, 2.03], [2.104, 4.297, 8.302], [8.749, 8.325, 7.487], [7.689, 8.38, 4.525], [10.759, 8.23, 5.248], [2.778, 7.8, 9.403], [1.127, 9.508, 1.616], [3.718, 7.384, 1.441], [10.794, 10.224, 7.948], [8.283, 8.415, 10.495], [7.311, 10.387, 9.233], [0.757, 4.452, 5.56], [4.043, 5.404, 3.362]], "Sn": [[5.365, 6.684, 2.366], [1.77, 8.291, 5.934], [9.691, 7.061, 0.303], [9.218, 9.598, 9.071], [10.845, 1.822, 3.524], [0.664, 0.336, 0.669], [6.491, 9.294, 10.816], [5.662, 9.396, 4.875], [6.258, 1.044, 8.585], [1.303, 9.138, 8.906], [8.042, 9.438, 2.716], [2.727, 0.391, 4.069], [9.85, 3.925, 6.309], [0.226, 8.738, 3.247], [5.64, 3.471, 0.134]], "Zn": [[6.971, 7.623, 7.515], [5.737, 0.91, 2.518], [7.582, 6.392, 4.792], [4.52, 6.258, 5.334], [3.606, 0.622, 10.061], [9.032, 9.404, 5.642], [7.936, 4.814, 1.758], [2.527, 5.972, 2.079], [10.58, 0.712, 6.606], [2.678, 2.678, 1.54], [9.953, 6.872, 6.918], [3.605, 0.523, 7.001], [6.473, 6.216, 10.087]]}}, "structure_relaxed_by_dft": {"cubic_cell_side_angstrom": 10.915, "positions_angstrom": {"In": [[5.997, 4.117, 7.117], [7.527, 1.677, 5.392], [8.585, 4.039, 9.201], [3.241, 9.334, 1.289], [8.563, 1.469, 0.257], [2.443, 3.439, 6.251], [1.606, 6.077, 9.014], [0.227, 4.162, 0.863], [4.26, 8.593, 8.067], [10.823, 5.348, 3.785], [4.748, 3.529, 3.807], [1.01, 2.634, 8.956]], "O": [[3.374, 7.266, 6.462], [3.116, 2.359, 4.44], [4.08, 10.707, 2.665], [4.954, 7.764, 4.07], [9.764, 10.292, 3.561], [6.785, 10.685, 3.847], [5.883, 7.847, 9.304], [4.627, 2.613, 1.718], [10.672, 8.391, 9.94], [6.282, 4.434, 9.188], [10.185, 3.107, 10.284], [9.95, 0.081, 10.376], [0.359, 5.967, 10.658], [2.008, 9.339, 4.192], [6.867, 5.601, 3.166], [5.875, 9.017, 6.77], [4.344, 4.323, 5.888], [8.631, 0.204, 6.348], [6.394, 6.112, 6.378], [6.567, 8.261, 1.711], [7.784, 2.075, 9.318], [4.73, 10.117, 0.087], [8.281, 5.686, 10.61], [4.176, 10.69, 5.338], [10.517, 2.419, 7.456], [6.389, 2.358, 3.822], [4.967, 2.015, 9.875], [0.803, 7.425, 7.551], [7.413, 3.125, 0.93], [1.649, 1.106, 2.405], [7.922, 3.447, 6.739], [10.098, 1.395, 1.676], [7.366, 10.783, 1.213], [0.494, 3.544, 2.884], [5.566, 5.406, 0.712], [2.428, 9.664, 7.265], [9.816, 5.159, 7.941], [0.873, 0.85, 5.01], [4.603, 10.736, 8.478], [2.364, 1.791, 7.524], [9.736, 5.469, 1.896], [9.4, 2.592, 4.681], [9.349, 5.695, 5.251], [1.137, 6.884, 3.167], [2.305, 4.444, 0.97], [5.8, 1.886, 6.848], [2.071, 10.319, 10.313], [1.801, 1.87, 10.758], [9.537, 8.17, 2.038], [2.116, 4.297, 8.299], [8.739, 8.29, 7.491], [7.713, 8.379, 4.507], [10.73, 8.25, 5.233], [2.78, 7.791, 9.399], [1.118, 9.483, 1.59], [3.717, 7.384, 1.435], [10.773, 10.194, 7.926], [8.275, 8.398, 10.49], [7.302, 10.372, 9.232], [0.761, 4.453, 5.565], [4.032, 5.414, 3.363]], "Sn": [[5.359, 6.685, 2.366], [1.769, 8.282, 5.918], [9.679, 7.05, 0.317], [9.202, 9.579, 9.059], [10.78, 1.735, 3.517], [0.659, 0.334, 0.65], [6.483, 9.277, 10.813], [5.663, 9.395, 4.87], [6.251, 1.036, 8.567], [1.3, 9.117, 8.887], [8.047, 9.461, 2.721], [2.733, 0.397, 4.055], [9.833, 3.909, 6.3], [0.232, 8.744, 3.239], [5.605, 3.479, 0.138]], "Zn": [[6.96, 7.593, 7.502], [5.737, 0.93, 2.508], [7.584, 6.381, 4.776], [4.515, 6.248, 5.323], [3.581, 0.642, 10.03], [9.013, 9.363, 5.689], [7.917, 4.808, 1.751], [2.519, 5.979, 2.069], [10.573, 0.699, 6.594], [2.66, 2.661, 1.575], [9.944, 6.841, 6.915], [3.609, 0.532, 6.98], [6.454, 6.212, 10.069]]}}, "run_times": ["r²SCAN response to a field in our DFT code, 4 runs (99 to 101 atoms): 28 to 36 s each on one H100."]}